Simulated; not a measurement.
{"material": "amorphous Al₆₇Hf₂₇La₆ oxide", "family": "amorphous high-κ oxides", "design": {"base": "Al", "second": "Hf", "second_percent": 27, "third": "La", "third_percent": 6, "fourth": null, "fourth_percent": 0, "nitrogen": 0}, "nominal_atomic_percent": {"Al": 25.43, "Hf": 10.25, "La": 2.28, "O": 62.05}, "method": "One cell of this glass, which learned potentials quenched from the melt and DFT then relaxed. One cell's values scatter about the glass's. Springs kept the hot anions from pairing. So fast a quench leaves more disorder than a real glass has, and the composition may really crystallise or unmix. VASP then calculated the cells in r²SCAN+rVV10 at one k-point, without spin. A cell counts as relaxed if no force is over 0.15 eV/Å. A learned potential proposes how the ions follow a strain or a field, and directions in which it slides are pinned. That can leave one cell's modulus a fifth too high. The moduli are Voigt's averages, an upper bound. Neighbours are counted within 1.32 times the cation's usual distance to its three nearest anions, and their means are over the cations. The mean bond length averages each kind of bond's median. The formation energy is from the elements' crystals and molecules, whose runs had their own cutoff and k-meshes, with no correction. The electrons' responses are plain r²SCAN's. The spectrum is of independent electrons on a finer mesh, with the empty bands raised by HSE06's shift. Tauc's line is fitted where α is 30,000 to 200,000 per cm, and no gap is given where it ends well below the cells' lowest transitions. The index is at 633 nm, from ε∞ in a finite field, with that spectrum's dispersion.", "check_against_measurements": {"summary": "Against measurements on dense films and bulk glasses of oxides and oxynitrides, this method's mean error, and its root-mean-square error in a change, were: density 1% low and 5% (45 cases); Young's modulus 18% low and 21% (29 cases); index 1% high and 3% (34 cases); dielectric constant κ 3% low and 37% (76 cases); Tauc gap 13% low and 23% (31 cases, and 1 with no value). Over amorphous materials of all sorts, they were 1% high and 2% for 50 bond lengths, and 1% high and 13% for 53 coordination numbers. No formation energy or thermal conductivity was compared.", "properties": {"density": {"bar": "met", "least_change_taken_as_resolved": "12%"}, "Young's modulus": {"bar": "missed, with an error in a change of 21% (23% among films), against a bar of 11% and 64% for predicting no change", "least_change_taken_as_resolved": "26%"}, "refractive index": {"bar": "missed, with an error in a change of 4.1% among films, against a bar of 3.5% and 19% for predicting no change", "least_change_taken_as_resolved": "7%"}, "dielectric constant κ": {"bar": "missed, with an error in a change of 37% (45% among films), against a bar of 15% and 90% for predicting no change", "least_change_taken_as_resolved": "57%"}, "Tauc gap": {"bar": "missed, with an error in a change of 23%, against a bar of 9% and 39% for predicting no change", "least_change_taken_as_resolved": "26%"}, "mean bond length": {"bar": "missed, with an error in a change of 2.7% among films, against a bar of 2% and 22% for predicting no change", "least_change_taken_as_resolved": "4%"}, "mean coordination number": {"bar": "missed, with an error in a change of 13% (15% among films), against a bar of 10% and 69% for predicting no change", "least_change_taken_as_resolved": "17%"}}}, "atoms_in_the_cell": {"Al": 25, "Hf": 10, "La": 3, "O": 62}, "density_g_per_cm3": 5.228, "youngs_modulus_gpa": 127.788, "mean_coordination": 5.184, "mean_bond_length_angstrom": 1.978, "formation_energy_ev_per_atom": -3.387, "bulk_modulus_gpa": 106.194, "shear_modulus_gpa": 49.17, "failures": [], "structure_from_the_learned_potential": {"cubic_cell_side_angstrom": 10.707, "positions_angstrom": {"Al": [[7.505, 6.908, 1.102], [5.086, 10.573, 3.413], [3.785, 1.822, 5.634], [0.684, 10.218, 8.816], [7.316, 3.373, 8.216], [7.012, 8.943, 6.504], [6.797, 8.416, 3.947], [4.347, 0.0, 7.441], [3.879, 4.083, 0.669], [2.417, 9.384, 5.964], [7.751, 5.958, 7.984], [8.062, 0.329, 3.663], [1.235, 3.767, 4.842], [8.574, 8.419, 8.778], [4.877, 6.316, 0.038], [10.539, 8.39, 0.139], [1.981, 9.572, 2.978], [5.369, 1.769, 10.336], [3.896, 7.606, 3.927], [9.456, 8.674, 2.518], [6.249, 2.674, 4.917], [10.322, 0.642, 1.225], [2.71, 6.287, 6.3], [9.938, 2.084, 9.288], [5.275, 4.987, 2.723]], "Hf": [[6.009, 5.47, 5.677], [7.553, 0.175, 0.589], [1.832, 2.808, 9.783], [9.922, 5.467, 10.035], [5.57, 8.928, 9.384], [10.319, 5.967, 6.396], [2.214, 7.879, 9.034], [10.211, 9.458, 5.683], [9.07, 2.392, 6.029], [4.456, 3.82, 7.926]], "La": [[2.327, 2.018, 2.41], [1.375, 5.867, 2.108], [8.162, 3.442, 2.042]], "O": [[1.171, 9.444, 7.267], [5.46, 10.705, 10.401], [3.61, 10.622, 5.842], [6.974, 7.581, 8.212], [0.892, 3.803, 3.147], [7.87, 7.814, 2.636], [8.262, 5.52, 6.292], [1.609, 5.433, 5.263], [2.119, 4.205, 0.537], [6.695, 10.568, 2.509], [6.718, 5.415, 1.654], [8.689, 9.079, 7.036], [10.061, 9.172, 9.249], [4.057, 5.809, 1.497], [2.546, 3.878, 8.283], [4.718, 6.058, 4.064], [6.729, 2.067, 0.715], [4.748, 4.748, 9.957], [8.927, 1.151, 2.243], [9.394, 9.686, 1.047], [3.43, 10.644, 2.854], [4.782, 3.446, 5.817], [0.82, 6.843, 10.262], [5.905, 9.893, 7.505], [1.311, 9.604, 4.652], [7.14, 2.879, 6.445], [4.446, 3.473, 2.239], [7.516, 9.537, 9.756], [6.594, 7.472, 5.455], [2.304, 2.397, 4.932], [0.077, 7.808, 1.88], [9.687, 4.976, 1.203], [3.982, 1.712, 7.47], [2.57, 7.902, 2.859], [8.835, 7.257, 10.64], [9.156, 1.157, 10.49], [1.483, 9.36, 10.197], [8.148, 4.691, 9.248], [4.234, 5.691, 6.827], [3.208, 7.848, 5.583], [10.411, 3.859, 5.786], [5.929, 2.578, 8.896], [6.312, 4.89, 7.677], [5.139, 8.764, 3.542], [1.503, 6.702, 7.522], [3.723, 2.329, 10.616], [7.096, 9.902, 4.92], [0.887, 10.66, 2.22], [8.793, 2.344, 8.04], [6.498, 4.24, 4.01], [10.687, 3.696, 9.416], [9.965, 0.719, 5.89], [3.982, 7.395, 9.705], [5.142, 1.368, 4.42], [9.327, 9.739, 3.863], [7.875, 1.979, 4.326], [6.11, 7.56, 0.235], [9.476, 6.652, 8.206], [0.766, 1.871, 0.603], [0.702, 1.238, 8.741], [10.216, 7.446, 5.223], [3.597, 9.454, 8.416]]}}, "structure_relaxed_by_dft": {"cubic_cell_side_angstrom": 10.71, "positions_angstrom": {"Al": [[7.503, 6.907, 1.092], [5.092, 10.578, 3.413], [3.794, 1.829, 5.635], [0.678, 10.225, 8.826], [7.323, 3.383, 8.215], [7.028, 8.929, 6.525], [6.809, 8.416, 3.961], [4.357, 0.01, 7.445], [3.871, 4.088, 0.66], [2.417, 9.39, 5.981], [7.755, 5.966, 7.973], [8.076, 0.327, 3.679], [1.235, 3.767, 4.851], [8.581, 8.411, 8.801], [4.859, 6.334, 0.027], [10.552, 8.394, 0.142], [1.982, 9.582, 2.992], [5.379, 1.778, 10.34], [3.902, 7.609, 3.944], [9.454, 8.667, 2.522], [6.258, 2.668, 4.92], [10.324, 0.635, 1.225], [2.71, 6.283, 6.303], [9.946, 2.085, 9.295], [5.275, 4.986, 2.72]], "Hf": [[6.022, 5.449, 5.675], [7.555, 0.169, 0.588], [1.833, 2.81, 9.765], [9.925, 5.476, 10.023], [5.566, 8.931, 9.384], [10.332, 5.962, 6.393], [2.198, 7.898, 9.022], [10.206, 9.449, 5.682], [9.069, 2.4, 6.039], [4.455, 3.834, 7.93]], "La": [[2.317, 2.02, 2.396], [1.369, 5.862, 2.114], [8.169, 3.446, 2.066]], "O": [[1.172, 9.427, 7.286], [5.468, 0.007, 10.405], [3.597, 10.64, 5.856], [6.98, 7.588, 8.214], [0.868, 3.806, 3.155], [7.864, 7.814, 2.633], [8.272, 5.512, 6.284], [1.617, 5.443, 5.24], [2.11, 4.191, 0.54], [6.705, 10.566, 2.521], [6.718, 5.414, 1.651], [8.708, 9.069, 7.056], [10.074, 9.163, 9.26], [4.052, 5.807, 1.49], [2.532, 3.893, 8.265], [4.729, 6.06, 4.061], [6.741, 2.065, 0.717], [4.723, 4.764, 9.947], [8.93, 1.149, 2.245], [9.397, 9.681, 1.051], [3.432, 10.649, 2.867], [4.797, 3.451, 5.805], [0.82, 6.849, 10.255], [5.908, 9.888, 7.503], [1.308, 9.6, 4.666], [7.144, 2.899, 6.445], [4.433, 3.476, 2.237], [7.516, 9.532, 9.765], [6.6, 7.464, 5.467], [2.314, 2.408, 4.926], [0.068, 7.797, 1.879], [9.669, 4.994, 1.194], [4.003, 1.727, 7.472], [2.575, 7.91, 2.876], [8.826, 7.265, 10.624], [9.164, 1.138, 10.483], [1.485, 9.377, 10.215], [8.157, 4.701, 9.237], [4.235, 5.681, 6.82], [3.209, 7.851, 5.597], [10.431, 3.858, 5.812], [5.937, 2.596, 8.906], [6.314, 4.901, 7.678], [5.145, 8.775, 3.574], [1.488, 6.7, 7.512], [3.726, 2.342, 10.602], [7.131, 9.894, 4.939], [0.883, 10.666, 2.234], [8.804, 2.364, 8.046], [6.505, 4.233, 3.997], [10.691, 3.701, 9.429], [9.921, 0.701, 5.896], [3.971, 7.406, 9.692], [5.158, 1.355, 4.436], [9.345, 9.741, 3.858], [7.886, 1.981, 4.333], [6.104, 7.562, 0.232], [9.486, 6.653, 8.199], [0.769, 1.845, 0.574], [0.705, 1.244, 8.719], [10.198, 7.435, 5.209], [3.596, 9.477, 8.426]]}}, "run_times": ["melt and quench on the learned potential PET-MAD-S 1.6 (with VASP's single points, to correct its pressure), 6 runs (100 to 103 atoms): 7,038 to 11,691 s each on 4 vCPUs (AMD EPYC).", "r²SCAN+rVV10 relaxation in VASP, 6 runs (100 to 103 atoms): 457 to 1,314 s each on 16 vCPUs (AMD EPYC, Intel Xeon).", "r²SCAN response to a field in VASP, 4 runs (100 to 103 atoms): 744 to 1,976 s each on 16 vCPUs (AMD EPYC, Intel Xeon).", "r²SCAN+rVV10 force constants in VASP, 4 runs (100 to 103 atoms): 544 to 917 s each on 16 vCPUs (AMD EPYC, Intel Xeon).", "r²SCAN+rVV10 elastic constants in VASP, 6 runs (100 to 103 atoms): 650 to 1,705 s each on 16 vCPUs (AMD EPYC, Intel Xeon).", "HSE06 levels in VASP, 4 runs (100 to 103 atoms): 253 to 308 s each on 16 vCPUs (AMD EPYC).", "r²SCAN optical spectrum in VASP, 4 runs (100 to 103 atoms): 536 to 695 s each on 16 vCPUs (AMD EPYC, Intel Xeon)."]}